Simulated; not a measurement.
{"formula": "BeTe", "space_group": "R-3m", "property": "electric field gradients and quadrupole couplings", "method": {"name": "r²SCAN+rVV10", "program": "dft", "known_error": "In our tests on 74 crystals, 83 quadrupole couplings of various elements lay typically 10% from the measured ones, and within 25% four times in five, though small ones can be far off."}, "notes": ["The gradients are for atoms at rest. Vzz is the tensor's principal value of largest size. A coupling is the size of eQVzz/h, for the isotope's tabulated quadrupole moment Q (Stone, IAEA, INDC(NDS)-0833, 2021).", "Spin–orbit coupling is left out, which can move the gradients at and beside Te. In our tests it moved some heavy elements' by next to nothing, and Bi's in Bi₂Se₃ by over half.", "The remaining notes are on the crystal's structure and ground state.", "The gap in r²SCAN+rVV10 is typically 20 to 30% too narrow, by our tests.", "With spin–orbit coupling a gap in r²SCAN+rVV10 is usually too narrow, so it needn't be nearer the real one than the gap without."], "structure": {"cell": {"a": 3.953, "c": 20.874}, "sites": [["Be", "6c", 0, 0, 0.1279], ["Te", "6c", 0, 0, 0.2485]], "relaxed_in": "r²SCAN+rVV10", "starting_structure": "a calculated one from the Alexandria database"}, "values": {"sites": {"Be": {"Vzz_1e21_V_per_m2": 0.059, "asymmetry": 0.0, "Vzz_axis": "along c (towards a neighbouring Te)", "isotope": "9Be", "quadrupole_coupling_size_MHz": 0.075, "highest_NQR_line_MHz": 0.038}, "Te": {"Vzz_1e21_V_per_m2": 2.33, "asymmetry": 0.0}}}, "ground_state": {"method": "r²SCAN+rVV10", "program": "dft", "energy_above_hull_meV_per_atom": 109, "magnetic_order": "none"}, "notes_on_the_results": {"notes": ["The remaining notes are on the crystal's structure and ground state.", "The crystal lies 109 meV per atom above another structure of this formula, one from the Materials Project in space group F-43m."]}, "run_times": {"this_property": ["r²SCAN+rVV10 single point with electric field gradients (4 atoms, 400 k-points): 6 s on 4 vCPUs (AMD EPYC)."]}}